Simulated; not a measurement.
{"formula": "Cu4Zn5", "space_group": "I4/mmm", "property": "relaxed structure and formation energy", "method": {"name": "r²SCAN", "program": "dft", "known_error": "On alloys and other crystals with few anions or none in our tests, it missed measured formation enthalpies by 0.05 eV per atom and volumes by 1.5% on average. Its competing phases and elements may have used any of our builds. Put on one zero, their energies agreed within 0.13 meV per atom in nine of ten, but about one magnetic run in fifty ended in another state."}, "notes": ["A learned potential took the relaxation's first steps, and DFT finished it. No distortion of lower symmetry was looked for, except any that an order of spins or orbitals brings, so the crystal may be unstable against one.", "The hull is built from a list of measured and predicted phases of these elements, in the same method. Most of those were relaxed by a learned potential and then loosely by DFT, which in a few left the potential's cell as it was.", "In our tests the cohesive energies of 22 transition metals missed by 0.4 eV per atom on average, and a compound carries its elements' errors in proportion.", "The states at the Fermi level are averaged over about 0.1 eV.", "A label such as Zn1 counts that element's sites, in the structure's order.", "The formation energy is relative to fcc Cu and hcp Zn."], "values": {"formation_energy_eV_per_atom": -0.069, "energy_above_hull_meV_per_atom": 48, "cohesive_energy_eV_per_atom": 2.62, "band_gap_eV": 0.0, "states_at_fermi_level_per_eV_per_atom": 0.24, "unenhanced_sommerfeld_coefficient_mJ_per_K2_per_mol_of_atoms": 0.57, "density_g_per_cm3": 8.49, "volume_Å3_per_atom": 12.63, "magnetic_order": "none", "dimensions_of_bonding": 3, "is_polar": false, "nearest_neighbours_Å": {"Cu–Cu": 2.54, "Cu–Zn": 2.55}, "neighbours": {"Cu": "5 Cu (1 at 2.54 and 4 at 2.62 Å) and 7 Zn (2 at 2.55, 1 at 2.59 and 4 at 2.64 Å) [cuboctahedron]", "Zn1": "4 Cu at 2.59 Å and 8 Zn at 2.66 Å [cuboctahedron]", "Zn2": "6 Cu (2 at 2.55 and 4 at 2.64 Å) and 6 Zn (2 at 2.59, 2 at 2.62 and 2 at 2.66 Å) [cuboctahedron]"}, "lowest_mixture_of_other_formulas": [{"formula": "Cu5Zn8", "space_group": "I-43m", "share_of_atoms": 0.836, "formation_energy_eV_per_atom": -0.126, "structure_is_from": "the Materials Project"}, {"formula": "Cu3Zn", "space_group": "Pm-3m", "share_of_atoms": 0.164, "formation_energy_eV_per_atom": -0.076, "structure_is_by_analogy": true}], "energy_above_that_mixture_meV_per_atom": 48}, "structure": {"cell": {"a": 7.727, "c": 3.808}, "sites": [["Cu", "8i", 0.3356, 0, 0], ["Zn", "2a", 0, 0, 0], ["Zn", "8h", 0.3305, 0.3305, 0]], "relaxed_in": "r²SCAN", "before_relaxation": {"source": "a calculated one from the Alexandria database", "space_group": "I4/mmm", "cell": {"a": 7.925, "c": 3.796}, "sites": [["Cu", "8i", 0.3361, 0, 0], ["Zn", "2a", 0, 0, 0], ["Zn", "8h", 0.3306, 0.3306, 0]]}}, "notes_on_the_results": {"notes": ["Another structure of this formula, one from Alexandria in space group I4/mmm too but with its atoms arranged differently, lies 12 meV per atom below the crystal. That structure has a formation energy of −0.081 eV per atom and 12.6 Å³ per atom, and is listed with 9 atoms in its primitive cell. On its own mesh of k-points, that structure's gap is zero in r²SCAN.", "No lower state came from starting with parallel spins."]}, "run_times": {"relaxation_and_ground_state": ["The learned potential PET-MAD, first guess at the structure, which DFT may not use (9 atoms): 14 s on 4 vCPUs (AMD EPYC).", "r²SCAN single point, 5 runs (9 atoms): from 9 s (320 k-points, light settings) to 19 s (81 k-points, spin-polarised) on 4 vCPUs, summing to 74 s.", "r²SCAN relaxation (9 atoms, 320 k-points, 5 steps): 13 s on 4 vCPUs (Intel Xeon).", "r²SCAN relaxation (9 atoms, 1,029 k-points, 5 steps): 14 s on 16 vCPUs (Intel Xeon).", "r²SCAN single point with band energies (9 atoms, 375 k-points, bands at 229 k-points): 10 s on 16 vCPUs (Intel Xeon).", "Together these used 13 vCPU-minutes."]}}